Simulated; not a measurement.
{"guest": "Rh", "face": "Ru(10-10)", "about": "Rh in place of Ru, from the face inwards. That bears on whether it gathers at the face of a growing film of Ru, or is buried in it.", "method": "Plane-wave PAW DFT in VASP 6.6.1, with its usual datasets at 450 eV. rev-vdW-DF2 made the structures, from the proposals of the learned potential PET-MAD. RPBE, BEEF-vdW and r²SCAN+rVV10 are single points on those, with all lengths scaled to each one's own lattice. The face is an ideal one, in a small cell with no other defect, and energies are electronic unless they say otherwise. The slab is Ru60, 10.0 Å thick with its lowest 18 atoms held, in a cell of 0.69 nm² by 23.7 Å. Its k-mesh is 3×3 for structures and 4×4 shifted for energies, which are extrapolated from a Gaussian smearing of 0.2 eV, and have a dipole correction. The slab's runs have no spin, and each state was tested for a magnet from one start in rev-vdW-DF2. Against rev-vdW-DF2's, lengths are +0.9% in RPBE, +0.8% in BEEF-vdW, -0.3% in r²SCAN+rVV10. The guest is counted from solid Rh, and the atom that it replaces from solid Ru.", "search": "One Ru atom was replaced in each of 4 of its planes. At each site, PET-MAD relaxed 32 starts up to 1.5 Å off the site, and DFT the lowest one or two that stayed within 2.4 Å of it and left the other atoms on theirs. Any structure in which whole planes of the film had slid was set aside, even if lower, since these values are for the unfaulted film. The guest may be lower between the atoms, on top of the face, or where a neighbour has filled the site, none of which is sought here, and nor is any barrier.", "known_errors": ["Our check against measurements, mostly quoted ones, had only lone atoms in pure metals, with no halogen and only two on a lattice site. It added the interstitials' zero-point energies. For the deepest H's energy against the enthalpy of solution in the bulk, in 14 cases (H), rev-vdW-DF2 was off by a mean 0.11 eV (24% of their mean size), and by 21% in the changes between them, which met our mark. The first figure is 42% in RPBE, 52% in BEEF-vdW and 23% in r²SCAN+rVV10. For the face's state against the deepest, beside the enthalpy of segregation, in 15 cases (C, S, Si and H), rev-vdW-DF2 was off by a mean 0.29 eV (23% of their mean size), and by 56% in the changes between them, which missed our mark. The first figure is 25% in RPBE, 25% in BEEF-vdW and 30% in r²SCAN+rVV10. Those on a lattice site were off by 0.70 eV (50%) and 0.75 eV (79%), against measurements that we had marked beforehand as weak.", "In random samples, the differences between a case's states and tops moved by a mean 0.01 eV (1% of their mean size) and at most 0.10 eV, in 174 cases, with two more k-points each way in rev-vdW-DF2. Lone atoms' formation energies then moved by a mean 0.01 eV (1% of their mean size) and at most 0.14 eV, in 171 cases. The Bader charges' grid wasn't tested.", "Our DFT code, a second code with its own datasets, differed on the energies between states and tops by a mean 0.02 eV (1% of their mean size) and at most 0.14 eV, in 122 cases, and in r²SCAN+rVV10 by a mean 0.02 eV (1% of their mean size) and at most 0.15 eV, in 122 cases. It didn't repeat the formation energies.", "On lattice sites, a larger slab moved those differences in rev-vdW-DF2 by a mean 0.11 eV (13% of their mean size) and at most 0.53 eV, in 18 cases, and the formation energies by a mean 0.09 eV (5% of their mean size) and at most 0.59 eV, in 20 cases.", "Between the atoms, a larger slab moved those differences in rev-vdW-DF2 by a mean 0.08 eV (4% of their mean size) and at most 0.37 eV, in 9 cases, and the formation energies by a mean 0.05 eV (4% of their mean size) and at most 0.20 eV, in 9 cases.", "With three times the starts, on the same potential, 1 of 119 states and 1 of 15 tops were new or over 0.05 eV lower."], "sites": [{"site_under_the_outermost_atoms_Å": 0.0, "the_guest_lies": "in the site", "formation_energy_eV": {"rev-vdW-DF2": -0.39, "RPBE": -0.39, "BEEF-vdW": -0.39, "r²SCAN+rVV10": -0.39, "range": "0.00 eV, 0% of their mean size", "signs": "agree"}, "energy_over_that_at_4.6_Å_eV": {"rev-vdW-DF2": -0.33, "RPBE": -0.34, "BEEF-vdW": -0.35, "r²SCAN+rVV10": -0.33, "range": "0.02 eV, 6% of their mean size", "signs": "agree"}, "in_rev-vdW-DF2": {"move_off_the_site_Å": 0.02, "height_over_the_clean_face's_outermost_atoms_Å": 0.02, "nearest_neighbours_Å": {"Ru": [2.64, 2.64, 2.64, 2.64, 2.64, 2.64, 2.71, 2.71]}, "bader_charge_e": -0.22, "largest_move_of_a_film_atom_Å": 0.02, "it_and_its_neighbours_Å": "Rh 0.00 0.00 0.02; Ru -1.36 -2.15 -0.68; Ru 1.36 -2.15 -0.68; Ru 1.36 2.15 -0.68; Ru -1.36 2.15 -0.68; Ru -1.36 0.00 -2.24; Ru 1.36 0.00 -2.24; Ru 2.71 0.00 -0.01; Ru -2.71 0.00 -0.01"}}, {"site_under_the_outermost_atoms_Å": 0.7, "the_guest_lies": "in the site", "formation_energy_eV": {"rev-vdW-DF2": -0.15, "RPBE": -0.16, "BEEF-vdW": -0.16, "r²SCAN+rVV10": -0.14, "range": "0.02 eV, 13% of their mean size", "signs": "agree"}, "energy_over_that_at_4.6_Å_eV": {"rev-vdW-DF2": -0.09, "RPBE": -0.1, "BEEF-vdW": -0.11, "r²SCAN+rVV10": -0.08, "range": "0.03 eV, of values near zero", "signs": "agree"}, "in_rev-vdW-DF2": {"move_off_the_site_Å": 0.04, "height_over_the_clean_face's_outermost_atoms_Å": -0.64, "nearest_neighbours_Å": {"Ru": [2.63, 2.63, 2.63, 2.63, 2.67, 2.67, 2.71, 2.71, 2.73, 2.73]}, "bader_charge_e": -0.23, "largest_move_of_a_film_atom_Å": 0.03, "it_and_its_neighbours_Å": "Rh 0.00 0.00 -0.64; Ru 1.37 2.16 -0.01; Ru 1.37 -2.16 -0.01; Ru -1.37 -2.16 -0.01; Ru -1.37 2.16 -0.01; Ru 0.00 2.14 -2.24; Ru 0.00 -2.14 -2.23; Ru -2.71 0.00 -0.69; Ru 2.71 0.00 -0.69; Ru -1.35 0.00 -3.01; Ru 1.36 0.00 -3.01"}}, {"site_under_the_outermost_atoms_Å": 3.0, "the_guest_lies": "in the site", "formation_energy_eV": {"rev-vdW-DF2": 0.04, "RPBE": 0.04, "BEEF-vdW": 0.05, "r²SCAN+rVV10": 0.04, "range": "0.01 eV, of values near zero", "signs": "agree"}, "energy_over_that_at_4.6_Å_eV": {"rev-vdW-DF2": 0.1, "RPBE": 0.09, "BEEF-vdW": 0.09, "r²SCAN+rVV10": 0.1, "range": "0.01 eV, of values near zero", "signs": "agree"}, "in_rev-vdW-DF2": {"move_off_the_site_Å": 0.01, "height_over_the_clean_face's_outermost_atoms_Å": -3.01, "nearest_neighbours_Å": {"Ru": [2.66, 2.66, 2.66, 2.66, 2.67, 2.67, 2.7, 2.7, 2.72, 2.72, 2.72, 2.72]}, "bader_charge_e": -0.18, "largest_move_of_a_film_atom_Å": 0.01, "it_and_its_neighbours_Å": "Rh 0.00 0.00 -3.01; Ru 1.36 -2.15 -2.24; Ru -1.36 2.15 -2.24; Ru -1.36 -2.15 -2.24; Ru 1.36 2.15 -2.24; Ru 0.00 2.15 -4.60; Ru 0.00 -2.15 -4.60; Ru 1.36 0.00 -0.68; Ru -1.36 0.00 -0.68; Ru -2.72 0.00 -3.00; Ru 2.72 0.00 -3.00; Ru 1.35 0.00 -5.37; Ru -1.35 0.00 -5.37"}}, {"site_under_the_outermost_atoms_Å": 4.6, "the_guest_lies": "in the site", "formation_energy_eV": {"rev-vdW-DF2": -0.06, "RPBE": -0.05, "BEEF-vdW": -0.04, "r²SCAN+rVV10": -0.06, "range": "0.02 eV, of values near zero", "signs": "agree"}, "in_rev-vdW-DF2": {"move_off_the_site_Å": 0.0, "height_over_the_clean_face's_outermost_atoms_Å": -4.59, "nearest_neighbours_Å": {"Ru": [2.66, 2.66, 2.66, 2.66, 2.67, 2.67, 2.72, 2.72, 2.72, 2.72, 2.73, 2.73]}, "bader_charge_e": -0.21, "largest_move_of_a_film_atom_Å": 0.01, "it_and_its_neighbours_Å": "Rh 0.00 0.00 -4.59; Ru -1.36 2.15 -5.36; Ru 1.36 2.15 -5.37; Ru 1.36 -2.15 -5.37; Ru -1.36 -2.15 -5.37; Ru 0.00 -2.15 -3.00; Ru 0.00 2.15 -3.00; Ru 2.72 0.00 -4.59; Ru -2.72 0.00 -4.59; Ru -1.36 0.00 -6.95; Ru 1.36 0.00 -6.95; Ru 1.36 0.00 -2.23; Ru -1.36 0.00 -2.23"}}], "run_times": ["rev-vdW-DF2 single points on a crystal at several volumes in VASP, 2 runs (1 to 2 atoms): 361 to 370 s each on 16 vCPUs (AMD EPYC).", "RPBE single points on a crystal at several volumes in VASP, 2 runs (1 to 2 atoms): 28 to 45 s each on 16 vCPUs (AMD EPYC, Intel Xeon).", "BEEF-vdW single points on a crystal at several volumes in VASP, 2 runs (1 to 2 atoms): 242 to 384 s each on 16 vCPUs (AMD EPYC, Intel Xeon).", "r²SCAN+rVV10 single points on a crystal at several volumes in VASP, 2 runs (1 to 2 atoms): 82 to 132 s each on 16 vCPUs (AMD EPYC).", "a search with the learned potential PET-MAD, 5 runs (60 atoms): 40 to 47 s each on 16 vCPUs (AMD EPYC).", "rev-vdW-DF2 relaxation of a slab in VASP, with the learned potential PET-MAD choosing the steps, 6 runs (60 atoms): 980 to 1,773 s each on 16 vCPUs (AMD EPYC, Intel Xeon).", "rev-vdW-DF2 single point on a slab in VASP, with Bader's charges by critic2, 5 runs (60 atoms): 625 to 1,452 s each on 16 vCPUs (AMD EPYC, Intel Xeon).", "RPBE, BEEF-vdW and r²SCAN+rVV10 single points on a slab in VASP, 5 runs (60 atoms): 2,669 to 5,699 s each on 16 vCPUs (AMD EPYC, Intel Xeon).", "rev-vdW-DF2 test for spin in VASP, 5 runs (60 atoms): 1,815 to 2,730 s each on 16 vCPUs (AMD EPYC, Intel Xeon)."]}